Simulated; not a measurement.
{"formula": "ZnGa2O4", "space_group": "Fd-3m", "property": "the optical frequencies, with the atoms that move in each", "method": {"name": "lattice dynamics at Γ, starting from the crystal as relaxed in rev-vdW-DF2", "program": "VASP 6.6.1", "run_in": "rev-vdW-DF2", "as_run": ["VASP calculated the vibrations at Γ from displacements in rev-vdW-DF2, for the relaxed crystal."], "in_general": "The harmonic frequencies at the zone centre of the primitive cell are calculated in the ground state's own method and magnetic order, for a metal or an insulator. They leave out the longitudinal shift, anharmonicity and the rest of the zone, so they can't show that a crystal is stable. Against 15 or more crystals' measurements, r²SCAN's and HSE06's highest frequency was typically 2 or 3% off, more if soft. Our DFT code gives the force constants, or VASP the forces on displaced atoms, from which our own scripts take them. The scripts impose the crystal's symmetry and the acoustic sum rule, and find the modes."}, "notes": ["VASP calculated the vibrations at Γ from displacements in rev-vdW-DF2, for the relaxed crystal."], "values": {"lowest_optical_vibration_at_Γ_in_cm⁻¹": 125, "highest_vibration_at_Γ_without_the_longitudinal_shift_in_cm⁻¹": 673}, "structure": {"origin_choice": 2, "cell": {"a": 8.404}, "sites": [["Zn", "8a", 0.125, 0.125, 0.125], ["Ga", "16d", 0.5, 0.5, 0.5], ["O", "32e", 0.2614, 0.2614, 0.2614]], "relaxed_in": "rev-vdW-DF2", "starting_structure": "a calculated one from the Materials Project"}, "notes_on_the_results": {"notes": ["Optical vibrations at Γ in cm⁻¹, each with the element that has the largest share of its kinetic energy: 125 (×3, 94% Ga), 166 (×3, 54% Zn), 176 (×3, 95% Zn), 206 (×2, 99% Ga), 316 (×3, 100% O), 317 (×3, 69% Ga), 350 (×2, 100% O), 376 (×3, 66% O), 389 (99% Ga), 401 (×3, 94% O), 441 (×3, 96% O), 524 (×2, 99% O), 532 (×3, 91% O), 573 (×3, 99% O), 660 (99% O), 673 (100% O). In a polar crystal these are the transverse frequencies.", "Each element's frequency in cm⁻¹, if one of its atoms moved in every primitive cell, all in step, with the other atoms held, as a root mean square over sites and directions: Zn 200, Ga 253 and O 459. The root mean square of all the frequencies at Γ, with the three acoustic ones as zero, is 380 cm⁻¹."]}, "run_times": {"this_calculation": ["VASP, rev-vdW-DF2 forces in one displaced cell for Γ phonons, 4 runs (14 atoms, 5×5×5 k-mesh): 1.7 to 2.5 min each on 16 vCPUs (AMD EPYC), summing to 7.8 min."]}}